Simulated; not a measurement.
{"formula": "Ca2MgSi2O7", "space_group": "P2_1/c", "property": "Bader charges", "method": {"name": "r²SCAN, with Bader's analysis of the density", "program": "our DFT code", "known_error": "In our tests on over 100 crystals, our DFT code's and VASP's mean charges of an element differed by 0.01 e in the median, and by about 0.3 e at most, in perchlorates, where our DFT code's match a calculation with all the electrons."}, "notes": ["Sites are numbered by element in the order of the structure's list, and are given only where an element's atoms differ by 0.05 e or more.", "A Bader charge is not an oxidation state: in a salt it's usually smaller, and in an alloy it also counts how the atoms share the space.", "Our own script averages the atoms' charges, and gives any maximum of the density on a bond between two like atoms of a non-metal or metalloid to those atoms.", "The remaining notes are on the crystal's structure and ground state.", "The gap in r²SCAN is typically 20 to 30% too narrow, by our tests."], "structure": {"cell": {"a": 9.122, "b": 7.71, "c": 9.826, "beta": 121.43}, "sites": [["Ca", "4e", 0.0702, 0.2175, 0.026], ["Ca", "4e", 0.4187, 0.5536, 0.6987], ["Mg", "4e", 0.2155, 0.6052, 0.8882], ["Si", "4e", 0.1607, 0.541, 0.2878], ["Si", "4e", 0.3864, 0.2295, 0.4181], ["O", "4e", 0.0045, 0.0619, 0.6404], ["O", "4e", 0.1426, 0.5512, 0.4442], ["O", "4e", 0.179, 0.7287, 0.2243], ["O", "4e", 0.2503, 0.095, 0.2837], ["O", "4e", 0.3404, 0.0705, 0.8408], ["O", "4e", 0.3745, 0.2266, 0.5759], ["O", "4e", 0.432, 0.6856, 0.0671]], "relaxed_in": "r²SCAN", "starting_structure": "a calculated one from the Materials Project"}, "values": {"mean_charges_e": {"Ca": 1.65, "Mg": 1.75, "Si": 3.3, "O": -1.66}, "charges_of_unlike_sites_e": {"O1": -1.67, "O2": -1.64, "O3": -1.67, "O4": -1.66, "O5": -1.7, "O6": -1.65, "O7": -1.67}, "mean_basin_volumes_Å3": {"Ca": 12.2, "Mg": 4.9, "Si": 2.8, "O": 16.1}}, "ground_state": {"method": "r²SCAN", "program": "our DFT code", "energy_above_hull_meV_per_atom": 20, "magnetic_order": "none"}, "run_times": {"this_property": ["Our DFT code, r²SCAN single point with Bader charges (48 atoms, 64 k-points): 30 s on 16 vCPUs (AMD EPYC)."]}}